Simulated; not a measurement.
{"formula": "Ni2Si", "space_group": "Pnma", "property": "dilute substitutional solute", "of": {"solute": "Te"}, "method": {"name": "r²SCAN supercell, relaxed in a fixed cell and corrected for its strain", "program": "dft", "known_error": "In pure non-magnetic metals, plain r²SCAN missed 22 measured heats of solution by 0.13 eV on average and up to 0.5, 32 changes of volume by 0.6 Å³ and up to 3.8, with transition metals' the worst, and 18 bindings with a vacancy by 0.07 eV and up to 0.2, and all three heats at saturation were 0.3 to 0.7 eV too high; no compound was checked."}, "notes": ["One atom of Te took the place of one of Si or Ni in a supercell of 72 atoms that repeats every 9.3 Å, and the atoms were relaxed in the fixed cell. Each of three unlike sites was calculated.", "No site between the atoms was calculated. Each relaxation kept its starting symmetry, so a lower form with less would have been missed. Zero-point motion and the entropy of vibrations are left out.", "An element's sites are numbered in the order in which the structure lists them."], "caution": "Some of these results are doubtful; see the notes after them.", "structure": {"cell": {"a": 4.935, "b": 3.698, "c": 7.006}, "sites": [["Ni", "4c", 0.042, 0.25, 0.2058], ["Ni", "4c", 0.1707, 0.25, 0.56], ["Si", "4c", 0.2102, 0.25, 0.8857]], "relaxed_in": "r²SCAN", "starting_structure": "a measured one from the Crystallography Open Database"}, "values": {"replaces": "Si", "heat_of_solution_from_its_element_eV": 1.77, "chemical_potential_of_the_replaced_atom_for_that_heat_from_its_element_eV": -1.27, "heat_of_solution_at_saturation_eV": 2.1, "change_of_volume_Å3_per_solute_atom": 11.0}, "ground_state": {"method": "r²SCAN", "program": "dft", "energy_above_hull_meV_per_atom": 0, "magnetic_order": "none"}, "notes_on_the_results": {"notes": ["Its heat of solution on Si is 1.77 eV, counted from trigonal Te (space group P3_121). That is for the growth of the host that favours the solute most, with a chemical potential, counted from the element at 0 K, of −1.27 eV for Si, in equilibrium with solid Ni₃Si from the Materials Project. It would be 4.62 eV on Ni1 and 4.95 eV on Ni2, in the growth that favours each. At saturation the heat on Si is 2.10 eV, with chemical potentials, counted from the elements at 0 K, of −0.34 eV for Te and −1.27 eV for Si, in equilibrium with solid Ni₃Si from the Materials Project and solid Ni₅SiTe₂ (structure by analogy). The higher that is, the less dissolves.", "Relaxing moves the nearest atoms: 10 Ni by 0.05 to 0.16 Å outwards. By the cell's stress and the host's bulk modulus, each atom of Te would swell the crystal by 11.0 Å³, or 104% of a mean atom's volume. For the fixed cell's strain, 0.07 eV has been taken off its energy there. For so large a misfit, larger cells changed the heats by up to 0.2 eV in our tests. No moment was put on the solute."]}, "run_times": {"this_property": ["Choice of a supercell: 2 s on 16 vCPUs (Intel Xeon).", "r²SCAN single point, 9 runs: from 42 s (12 atoms, 1,152 k-points) to 7.7 min (72 atoms, 192 k-points) on 16 vCPUs, summing to 30 min.", "r²SCAN relaxation in a fixed cell, 6 runs (72 atoms, 24 k-points): from 85 s (4 steps) to 2.0 min (6 steps) on 16 vCPUs (AMD EPYC), summing to 10 min.", "Together these used 11 vCPU-hours.", "Its runs, timed or not, include those on the perfect crystal, but not any shared ones behind its elements' energies and its competing phases."]}}